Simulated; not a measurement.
{"title": "PF₃ breaking its P–F bond, on bare monoclinic HfO₂(001)", "sort": "an etchant's dissociation", "process": "chemical etching, by neutral molecules or atoms in a vacuum, with no ions, light or solvent", "equation": "the surface + PF₃(g) → F (on 2 Hf) + PF₂ (on 1 Hf and 1 O), with the surface's Hf82–O90 parted", "notation": "A star marks an atom that is bound to the rest of the solid, a dot a dangling bond, and (g) one molecule or atom in the gas.", "surface": "bare monoclinic HfO₂(001).", "molecules": ["PF₃, phosphorus trifluoride"], "series": [{"series": "A molecule breaks one of its bonds on a bare surface (the surface: bare monoclinic HfO₂(001))", "what_changes": "the etchant", "here": "PF₃"}, {"series": "A molecule breaks one of its bonds on a bare surface (the etchant: PF₃)", "what_changes": "the surface and its site", "here": "bare monoclinic HfO₂(001)"}], "method": {"slab": "The slab was cut from the bulk crystal, with 4 trilayers, of which the lowest is held. Its back is bare and relaxed. For this record DFT relaxed all but the 24 held atoms of the slab's 96 (Hf₃₂O₆₄), in a periodic cell of 10.18 by 10.37 Å at 90° (1.06 nm²) that is 25 Å high.", "dft": "Plane-wave PAW DFT, with a cutoff of 570 eV (around which the plane waves fade out), the Γ point alone, Gaussian smearing of 0.01 eV and a dipole correction. Each gas is one molecule in a box, at the same cutoff. Structures were converged on r²SCAN+rVV10's own forces, to 0.03 eV/Å unless a doubt says otherwise, by our optimiser, in which a learned potential only chooses the next point. Each energy is then a single point with a search for lower electronic states, magnetic ones included. The values in HSE06-D3(BJ), rev-vdW-DF2, RPBE and ωB97M-V are such single points on r²SCAN+rVV10's structures, and not those methods' own minima or saddles. RPBE has no dispersion term, so can put a state that dispersion binds, as it does a large adsorbed molecule, far too high.", "search": "Paths were searched with the potential PET-MAD (PET-MAD-S 1.6, learned from r²SCAN without spin), with D3(BJ) added. From 9 choices of reacting atoms it relaxed 112 poses with the bonds half made, tried to climb from 22 of them to saddles, and drove the bonds from 10 other starts, and found 7 paths, repeats included. 2 of the lowest paths were then tried in DFT. The record gives one that runs downhill from the gas if there is one, and otherwise the lowest, preferring those without side reactions. Each saddle has a negative curvature in DFT, and was followed down on both sides. A lower path, or another reaction altogether, may exist. Any barrier between the gas and the path's start wasn't searched for in DFT. Beside those counts, a second search from 40 new starts, with another learned potential, offered DFT no further path. The lowest product was sought from poses of the whole gas, and then by 657 relaxations in another learned potential, with the fragments set down at random sites or as in like cases' products. DFT relaxed 5 of the forms that those searches gave. The times that are listed leave out those searches' runs on the potentials.", "zero_point_terms": "They are harmonic, from the vibrations of 13 atoms at and around the reacting bonds, with all the others held.", "warnings": "The optimiser's points go through the program's interface for dynamics, which can warn of a trajectory's energy whenever the search jumps to an unrelated structure. A real change of electronic state at a given structure shows against its single point, and is then listed as a doubt."}, "known_errors": ["This sort of step hasn't been checked against measurements. Where 17 saddles from the same search were set against experiments, mostly for small molecules on silicon and metals, r²SCAN+rVV10's energy from the gas was off by 0.38 eV on average (70% of their mean size), and too low in 16.", "In a random 44 steps with a whole barrier, a harder search from another seed moved that by a mean 0.04 eV (3%), and lowered no highest saddle by over 0.05 eV, but in two it found only a barrier 0.3 or 0.5 eV (5 or 48%) higher. Of eight with a partial or stray path, it lowered one by 1.05 eV (75% of those barriers' mean). Of 11 with no barrier, it gave a saddle in one. ", "Energies are electronic ones, extrapolated to no smearing, with no zero-point, thermal or entropy terms and no spin–orbit coupling. They hold for this slab and coverage, and the slab's size wasn't varied for this case.", "The usual search tries only some starts, at nearby pairs of sites, so for a dissociation it can miss a much easier route, such as an attack from another side or by a farther atom."], "reacting_bonds": {"mechanism_searched": "One P–F bond parts. The halves were drawn towards open atoms of the surface, but are free to end anywhere, or to part further.", "site_and_mechanism": "with F drawn to Hf and P to O", "bonds_to_break": ["F98–P97"], "pairs_that_the_search_drew_together": ["Hf85–F98", "O90–P97"]}, "outcome": "One saddle was found on the path. The lowest product found with no other bond of the gas parted is another form of F (on 2 Hf) + PF₂ (on 1 Hf and 1 O).", "values": [{"quantity": "barrier", "definition": "The energy of the saddle less that of the path's start.", "eV": {"r²SCAN+rVV10": 0.04, "HSE06-D3(BJ)": 0.05, "rev-vdW-DF2": 0.07, "RPBE": 0.15, "ωB97M-V": 0.07}, "agreement": "The slab's 4 methods with dispersion span 0.03 eV.", "zero_point_term_to_add_eV": {"r²SCAN+rVV10": -0.01}}, {"quantity": "saddle's energy from the gas", "definition": "The energy of the saddle less that of the reactants apart. It's negative where the saddle lies below the gas's level.", "eV": {"r²SCAN+rVV10": -0.83, "HSE06-D3(BJ)": -0.71, "rev-vdW-DF2": -0.59, "RPBE": 0.3, "ωB97M-V": -0.77}, "agreement": "The slab's 4 methods with dispersion agree on the sign, and span 0.24 eV, or 29% of r²SCAN+rVV10's value. RPBE, without dispersion, has the opposite sign to r²SCAN+rVV10.", "zero_point_term_to_add_eV": {"r²SCAN+rVV10": 0.01}}, {"quantity": "reverse barrier", "definition": "The energy of the saddle less that of the path's end.", "eV": {"r²SCAN+rVV10": 2.43, "HSE06-D3(BJ)": 2.51, "rev-vdW-DF2": 2.19, "RPBE": 2.19, "ωB97M-V": 2.5}, "agreement": "The slab's 4 methods with dispersion span 0.32 eV, or 13% of r²SCAN+rVV10's value.", "zero_point_term_to_add_eV": {"r²SCAN+rVV10": -0.03}}, {"quantity": "largest rise", "definition": "Each method's own largest rise from one state to a later one, between the reactants and the products, among the states that it calculated. In r²SCAN+rVV10 it's from the path's start to the saddle.", "eV": {"r²SCAN+rVV10": 0.04, "HSE06-D3(BJ)": 0.05, "rev-vdW-DF2": 0.07, "RPBE": 0.3, "ωB97M-V": 0.07}, "agreement": "The slab's 4 methods with dispersion span 0.03 eV.", "zero_point_term_to_add_eV": {"r²SCAN+rVV10": -0.01}}, {"quantity": "adsorption energy", "definition": "The energy of the path's start less that of the reactants apart. It's negative where the gas binds, before it reacts. Only places near the reacting sites were searched.", "eV": {"r²SCAN+rVV10": -0.87, "HSE06-D3(BJ)": -0.76, "rev-vdW-DF2": -0.65, "RPBE": 0.15, "ωB97M-V": -0.84}, "agreement": "The slab's 4 methods with dispersion agree on the sign, and span 0.22 eV, or 25% of r²SCAN+rVV10's value. RPBE, without dispersion, has the opposite sign to r²SCAN+rVV10.", "zero_point_term_to_add_eV": {"r²SCAN+rVV10": 0.02}}, {"quantity": "reaction energy", "definition": "The energy of the path's end less that of the reactants apart. It's negative where the step releases energy. The product is the minimum in which this path ends, and may not be the lowest.", "eV": {"r²SCAN+rVV10": -3.26, "HSE06-D3(BJ)": -3.22, "rev-vdW-DF2": -2.78, "RPBE": -1.89, "ωB97M-V": -3.27}, "agreement": "The slab's 4 methods with dispersion agree on the sign, and span 0.49 eV, or 15% of r²SCAN+rVV10's value. RPBE, without dispersion, has the same sign as r²SCAN+rVV10.", "zero_point_term_to_add_eV": {"r²SCAN+rVV10": 0.04}}, {"quantity": "reaction energy to the lowest product found", "definition": "The energy of the same bond's splitting, to the lowest product of a separate search over sites and conformers, which a learned potential proposed and DFT relaxed. No path to that product was calculated. This case's series take this value. In it P97 is bonded to O92, F99 and F100; F98 is bonded to Hf85 and Hf82. The lowest product also has Hf87–O92 formed, and Hf85–O92 parted, which its energy includes. r²SCAN+rVV10 chose that product, and in RPBE the record's other one is lower.", "eV": {"r²SCAN+rVV10": -3.42, "HSE06-D3(BJ)": -3.36, "rev-vdW-DF2": -2.89, "RPBE": -1.83, "ωB97M-V": -3.43}, "agreement": "The slab's 4 methods with dispersion agree on the sign, and span 0.54 eV, or 16% of r²SCAN+rVV10's value. RPBE, without dispersion, has the same sign as r²SCAN+rVV10."}], "rate_constants": {"about": "log₁₀ of rates in s⁻¹ over one saddle at one site, by harmonic transition-state theory. Each takes its method's energies, and r²SCAN+rVV10's quantum vibrations of the atoms that the zero-point terms cover, with those under 50 cm⁻¹ raised to that. The spread is that of the methods with dispersion. It isn't the whole error, since tunnelling, other paths, anharmonic motion and the other atoms' entropy are left out. None is given where a barrier is too low for the theory, or from a molecule that the method binds by under 3kT. They haven't been checked against measurements, and aren't rates of growth or etching.", "tables": [{"of": "From the gas over the saddle. It's for a free site and an ideal gas at 1 Torr, and holds while adsorbed molecules mostly desorb again. None is given where they would mostly fill the site.", "rates": [{"celsius": 600, "log10_per_second": {"r²SCAN+rVV10": null, "HSE06-D3(BJ)": null, "rev-vdW-DF2": 4.0, "RPBE": -1.2, "ωB97M-V": null}}]}, {"of": "From the path's start over the saddle. The molecule can desorb instead, so this doesn't rank gases by how readily they react.", "rates": [{"celsius": 25, "log10_per_second": {"r²SCAN+rVV10": null, "HSE06-D3(BJ)": 11.4, "rev-vdW-DF2": 11.1, "RPBE": null, "ωB97M-V": 11.0}}, {"celsius": 250, "log10_per_second": {"r²SCAN+rVV10": null, "HSE06-D3(BJ)": 11.7, "rev-vdW-DF2": 11.6, "RPBE": null, "ωB97M-V": 11.5}}, {"celsius": 600, "log10_per_second": {"r²SCAN+rVV10": null, "HSE06-D3(BJ)": 11.9, "rev-vdW-DF2": 11.8, "RPBE": null, "ωB97M-V": 11.8}}]}, {"of": "Backwards from the path's end over the saddle.", "rates": [{"celsius": 25, "log10_per_second": {"r²SCAN+rVV10": -28.2, "HSE06-D3(BJ)": -29.7, "rev-vdW-DF2": -24.2, "RPBE": -24.3, "ωB97M-V": -29.5}, "spread_in_decades": 5.5}, {"celsius": 250, "log10_per_second": {"r²SCAN+rVV10": -10.7, "HSE06-D3(BJ)": -11.5, "rev-vdW-DF2": -8.4, "RPBE": -8.5, "ωB97M-V": -11.4}, "spread_in_decades": 3.1}, {"celsius": 600, "log10_per_second": {"r²SCAN+rVV10": -1.4, "HSE06-D3(BJ)": -1.9, "rev-vdW-DF2": 0.0, "RPBE": 0.0, "ωB97M-V": -1.8}, "spread_in_decades": 1.9}]}]}, "notes": ["In the potential, 1 of the 7 paths that were found reached the product with no saddle."], "states": {"about": "All of these are r²SCAN+rVV10's, unless a key names another method. An atom's number is its place in the cell, and a bonded neighbour is any atom within about 1.3 times the sum of the covalent radii, which at a saddle can be a mere contact. Energies count from the surface before the step, with any arriving gas far away. An imaginary wavenumber is from DFT's curvature along a direction that the optimiser's model gave, so its size is a lower limit. A slab's gap and edges are those of the whole thin slab at its k-points, surface states and underside included, so they aren't the material's own. Where a molecule has no bound empty level, its LUMO is a state of its box. The dipole is the whole cell's, and is positive where its positive end is on top.", "in_order": [{"state": "the surface before the step", "is": "a minimum", "bonded_neighbours_Å": {"Hf85": "O77 1.95, O93 1.98, O74 2.06, O92 2.08, O69 2.26", "O90": "Hf82 1.99, Hf87 2.08"}, "bader_charges_e": {"Hf85": 2.65, "O90": -1.32}, "gap_eV": {"r²SCAN+rVV10": 4.24, "HSE06-D3(BJ)": 5.33}, "band_edges_from_the_vacuum_eV": {"r²SCAN+rVV10": {"highest_filled": -7.39, "lowest_empty": -3.15}, "HSE06-D3(BJ)": {"highest_filled": -8.09, "lowest_empty": -2.75}}, "dipole_e_Å": 0.0}, {"state": "the arriving gas", "is": "a molecule of PF₃", "lengths_Å": {"F98–P97": 1.57}, "bonded_neighbours_Å": {"P97": "F98 1.57, F100 1.57, F99 1.57", "F98": "P97 1.57"}, "bader_charges_e": {"P97": 2.46, "F98": -0.82}, "homo_lumo_gap_eV": {"r²SCAN+rVV10": 7.1, "HSE06-D3(BJ)": 8.03}}, {"state": "the path's start", "is": "a minimum", "energy_eV": -0.87, "lengths_Å": {"F98–P97": 1.75, "Hf85–F98": 2.31, "O90–P97": 2.54}, "bonded_neighbours_Å": {"Hf85": "O77 1.97, O93 2.03, O74 2.06, O92 2.07, O69 2.27, F98 2.31", "O90": "Hf82 2.04, Hf87 2.09", "P97": "F100 1.57, F99 1.57, F98 1.75", "F98": "P97 1.75, Hf85 2.31, Hf82 2.56"}, "bader_charges_e": {"Hf85": 2.7, "O90": -1.32, "P97": 2.36, "F98": -0.83, "sum over the atoms from the gas": -0.1}, "gap_eV": {"r²SCAN+rVV10": 4.19, "HSE06-D3(BJ)": 5.26}, "dipole_e_Å": 0.02, "other_bonds_since_the_reactants": "Hf82–F98 formed"}, {"state": "the saddle", "is": "a saddle", "energy_eV": -0.83, "lengths_Å": {"F98–P97": 1.86, "Hf85–F98": 2.29, "O90–P97": 2.08}, "imaginary_wavenumber_per_cm": 71, "bonded_neighbours_Å": {"Hf85": "O77 1.98, O93 2.02, O74 2.08, O92 2.08, O69 2.27, F98 2.29", "O90": "P97 2.08, Hf82 2.12, Hf87 2.14", "P97": "F100 1.58, F99 1.60, F98 1.86, O90 2.08", "F98": "P97 1.86, Hf85 2.29, Hf82 2.36"}, "bader_charges_e": {"Hf85": 2.71, "O90": -1.32, "P97": 2.28, "F98": -0.8, "sum over the atoms from the gas": -0.16}, "gap_eV": {"r²SCAN+rVV10": 3.83, "HSE06-D3(BJ)": 4.86}, "dipole_e_Å": -0.15, "other_bonds_since_the_reactants": "Hf82–F98 formed"}, {"state": "the path's end", "is": "a minimum", "energy_eV": -3.26, "lengths_Å": {"F98–P97": 3.29, "Hf85–F98": 2.16, "O90–P97": 1.56}, "bonded_neighbours_Å": {"Hf85": "O93 2.02, O77 2.03, O92 2.10, O74 2.14, O69 2.23, F98 2.16", "O90": "P97 1.56, Hf87 2.01", "P97": "O90 1.56, F99 1.58, F100 1.69", "F98": "Hf82 2.07, Hf85 2.16"}, "bader_charges_e": {"Hf85": 2.74, "O90": -1.51, "P97": 2.42, "F98": -0.77, "sum over the atoms from the gas": -0.01}, "gap_eV": {"r²SCAN+rVV10": 4.2, "HSE06-D3(BJ)": 5.28}, "dipole_e_Å": -0.14, "other_bonds_since_the_reactants": "Hf82–F98 and Hf82–F100 formed, and Hf82–O90 parted"}]}, "structures": {"about": "Positions in Å of the reacting groups and the atoms that hold them, with the vacuum along +z. The minima and saddles are r²SCAN+rVV10's. The slab is periodic in its plane, so two bonded atoms may be printed a cell apart.", "the path's start": "O69 2.85 1.21 13.36; O74 3.17 -1.30 13.91; O77 5.21 1.53 14.29; Hf82 1.61 -2.38 14.87; Hf85 3.97 0.21 15.06; Hf87 -1.16 0.27 15.03; O90 0.33 -1.03 15.69; O92 5.55 -1.00 15.63; O93 2.74 1.57 15.94; P97 1.63 -0.05 17.64; F98 2.75 -0.94 16.65; F99 2.80 0.37 18.62; F100 1.22 -1.36 18.41", "the saddle": "O69 2.84 1.20 13.35; O74 3.20 -1.31 13.87; O77 5.20 1.53 14.30; Hf82 1.69 -2.43 14.84; Hf85 3.94 0.21 15.07; Hf87 -1.19 0.29 15.02; O90 0.35 -1.03 15.70; O92 5.53 -1.00 15.62; O93 2.72 1.59 15.92; P97 1.23 -0.24 17.41; F98 2.63 -1.03 16.49; F99 2.34 0.10 18.50; F100 0.85 -1.61 18.09", "the path's end": "O69 2.80 1.17 13.36; O74 3.31 -1.39 13.74; O77 5.13 1.57 14.30; Hf82 1.96 -2.69 14.80; Hf85 3.85 0.20 15.07; Hf87 -1.41 0.45 15.10; O90 -0.68 -0.72 16.57; O92 5.51 -0.98 15.58; O93 2.75 1.66 15.92; P97 -0.38 -1.76 17.68; F98 2.37 -1.07 16.01; F99 0.86 -1.09 18.40; F100 0.58 -2.81 16.74"}, "run_times": ["search for the step's paths with the learned potential PET-MAD and D3(BJ) (100 atoms): 3,821 s on 16 vCPUs (AMD EPYC).", "starts for a second search with the learned potential PET-MAD and D3(BJ) (100 atoms): 467 s on 8 vCPUs (AMD EPYC).", "searches for saddles and their ends with a learned potential, and not DFT (100 atoms): 63 s on one shared H100.", "r²SCAN+rVV10 relaxation, with the learned potential PET-MAD choosing the steps, 9 runs (96 to 100 atoms): 40 to 164 s each on 16 vCPUs (AMD EPYC, AMD EPYC 9755, Intel Xeon).", "r²SCAN+rVV10 single point, with a search for lower electronic states, 12 runs (96 to 100 atoms): 81 to 182 s each on 16 vCPUs (AMD EPYC, AMD EPYC 9755, Intel Xeon, Intel Xeon 6975P-C).", "r²SCAN+rVV10 relaxation of a molecule in the DFT code, with the learned potential PET-MAD choosing the steps (4 atoms): 31 s on 8 vCPUs (AMD EPYC).", "r²SCAN+rVV10 single point of a molecule in the DFT code, with a search for lower electronic states (4 atoms): 29 s on 8 vCPUs (AMD EPYC).", "r²SCAN+rVV10 search for saddles and their ends in the DFT code, with the learned potential PET-MAD choosing the steps (100 atoms): 2,265 s on 16 vCPUs (Intel Xeon).", "rev-vdW-DF2 single point, with a search for lower electronic states, 2 runs (96 to 100 atoms): 56 to 96 s each on 16 vCPUs (AMD EPYC, AMD EPYC 9755).", "RPBE single point, with a search for lower electronic states, 2 runs (96 to 100 atoms): 45 to 60 s each on 16 vCPUs (Intel Xeon, Intel Xeon 6975P-C).", "HSE06-D3(BJ) single point, with a search for lower electronic states (100 atoms): 20 s on one H100.", "ωB97M-V single point, with a search for lower electronic states (100 atoms): 42 s on one H100.", "rev-vdW-DF2 single point of a molecule in the DFT code, with a search for lower electronic states (4 atoms): 20 s on 8 vCPUs (AMD EPYC).", "RPBE single point of a molecule in the DFT code, with a search for lower electronic states (4 atoms): 9 s on 8 vCPUs (AMD EPYC).", "HSE06-D3(BJ) single point of a molecule in the DFT code, with a search for lower electronic states (4 atoms): 22 s on 8 vCPUs (AMD EPYC).", "ωB97M-V single point of a molecule in the DFT code, with a search for lower electronic states (4 atoms): 47 s on 8 vCPUs (AMD EPYC).", "HSE06-D3(BJ) single point, with a search for lower electronic states (96 atoms): 21 s on one H200.", "ωB97M-V single point, with a search for lower electronic states (96 atoms): 39 s on one H200.", "rev-vdW-DF2 single points on 3 structures in the DFT code, with a search for lower electronic states (100 atoms): 118 s on 16 vCPUs (AMD EPYC).", "RPBE single points on 3 structures in the DFT code, with a search for lower electronic states (100 atoms): 414 s on 16 vCPUs (Intel Xeon).", "HSE06-D3(BJ) single points on 3 structures in the DFT code, with a search for lower electronic states (100 atoms): 45 s on one H200.", "ωB97M-V single points on 3 structures in the DFT code, with a search for lower electronic states (100 atoms): 108 s on one H200.", "r²SCAN+rVV10 force constants by finite differences in the DFT code, 4 runs (96 to 100 atoms): 586 to 887 s each on 16 vCPUs (AMD EPYC, Intel Xeon).", "r²SCAN+rVV10 force constants by finite differences in the DFT code (4 atoms): 97 s on 8 vCPUs (AMD EPYC)."]}